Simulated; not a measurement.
{"formula": "AgAu3ZnGa", "space_group": "P2_1/m", "property": "optical response and colour of a metal", "method": {"name": "r²SCAN", "program": "dft", "known_error": "In our tests on 21 metals, its reflectance near 633 nm missed the measured one by 4 percentage points in the median, but by 19 to 28 in copper, TiN and AuAl₂, and in an earlier test by 38 in VN."}, "notes": ["The spectrum is that of independent particles, without local fields or spin–orbit coupling. The free electrons' damping isn't calculated, but taken as 0.1 eV. The transitions between bands are smeared by 0.1 eV, and their lifetimes, which would smooth peaks and dips, are left out.", "A reflectance is a flat surface's at normal incidence, and the colour is that of its mirror reflection in daylight. They and ε are means over polarisations. The film is free-standing and has that mean ε, and the sunlight is AM1.5G. The sphere is far smaller than the wavelength, and a value for a range is a mean over photon energy.", "r²SCAN puts the filled d bands of Au too high, so any transitions from them begin too low, in a true metal by some tenths of an eV.", "The lowest plasmon is taken as the first energy at which ε₁ rises through zero with an ε₂ under 2, or under 5 if that zero is sharp."], "structure": {"cell": {"a": 6.692, "b": 3.829, "c": 8.545, "beta": 112.91}, "sites": [["Ag", "2e", -0.0015, 0.25, 0.1182], ["Au", "2e", 0.3326, 0.25, 0.4406], ["Au", "2e", 0.3396, 0.25, 0.9832], ["Au", "2e", 0.7171, 0.25, 0.3153], ["Zn", "2e", 0.6317, 0.25, 0.7879], ["Ga", "2e", 0.9832, 0.25, 0.6464]], "relaxed_in": "r²SCAN", "starting_structure": "a calculated one from the Alexandria database"}, "values": {"unscreened_plasma_energy_of_free_electrons_eV": 6.42, "least_unscreened_plasma_energy_over_polarisations_eV": 6.26, "polarisation_of_plasmon_and_onset": "none, as they are those of the mean ε", "lowest_plasmon_eV": null, "interband_onset_eV": null, "reflectance_percent": {"450 nm": 70, "550 nm": 76, "633 nm": 77, "650 nm": 77}, "permittivity_at_633_nm": {"ε1": -20, "ε2": 17}, "interband_ε2": {"0.5 eV": 123, "0.75 eV": 77, "1 eV": 48, "1.25 eV": 35, "1.5 eV": 24, "2 eV": 15, "3 eV": 6.8, "5 eV": 4.5}, "plasmonic_quality_−ε1/ε2_at_633_nm": 1.2, "colour_CIELAB": {"L*": 90, "a*": -1, "b*": 4, "C*": 4}, "sunlight_absorbed_by_an_opaque_piece_percent": 21, "daylight_through_a_10_nm_film_percent": 25, "width_of_hyperbolic_range_eV": 0.0, "absorption_of_a_small_sphere_in_water_um2_per_um3": {"400 to 700 nm": 16, "700 to 1350 nm": 2.2}, "mean_interband_ε2_from_800_to_2500_nm": 56}, "ground_state": {"method": "r²SCAN", "program": "dft", "energy_above_hull_meV_per_atom": 78, "magnetic_order": "none"}, "notes_on_the_results": {"notes": ["The free electrons' plasma energy is 6.42 eV (6.6 along b, 6.4 at 47° from a and 6.3 at 24° from c). The mean ε₁ first rises through zero at 9.94 eV, but with an ε₂ of 2.3 that is too damped to count as a plasmon. With such a loss a zero counts only if its width is under a fifth of its energy, and this one's width is more than that energy. The mean ε has no plasmon up to 22 eV.", "The mean ε₂ of the transitions between bands is already over 1 at 0.3 eV, the lowest energy that is looked at, so no onset is given.", "At 633 nm, depending on the polarisation, the reflectance runs from 73 to 80%, a contrast of 7 points.", "The absorption of a small sphere of it in water has no strong, clear peak between 0.5 and 5 eV, but rises to 97 μm² per μm³ by 5 eV. The sphere's plasmon needs ε₁ near −3.5 and a small ε₂."]}, "run_times": {"this_property": ["r²SCAN single point with independent-particle optics (12 atoms, 320 k-points, 164 bands, k·p interpolation between the k-points): 61 s on 16 vCPUs (Intel Xeon)."]}}